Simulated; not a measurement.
{"property": "adsorption energy", "adsorbate": "HfCl4", "adsorbate_name": "hafnium tetrachloride", "adsorbate_formula": "Cl4Hf", "surface": "bare NiO(100)", "series": ["Adsorption of the compounds MCl4 on bare NiO(100), changing the central atom M", "Adsorption of HfCl4 on bare oxides, changing the oxide"], "definition": "The energy of the slab with one adsorbate, less those of the relaxed clean slab and the free adsorbate, so that a negative one means binding. It has no zero-point, thermal or spin–orbit term.", "method": "Plane-wave PAW DFT, with a dipole correction and Gaussian smearing of 0.01 eV, extrapolated to none. r²SCAN+rVV10 relaxed the slabs at a cutoff of 570 eV with the Γ point. rev-vdW-DF2, RPBE-D3 and HSE06-D3 are self-consistent single points on those structures, at 510 eV. D3 is the dftd3 library's, with zero damping for RPBE and Becke–Johnson damping for HSE06. The free adsorbate is in a box, at Γ. The DFT code's cutoffs are the middle of a smooth edge, and its single points have its search for lower electronic states. Its runs with the adsorbate are spin-polarised, with a free moment.", "slab": "The slab was cut from the bulk crystal, with 3 planes, of which the lowest is held. Its (111) planes of Ni have opposed moments, and the lattice is cubic, at that state's relaxed volume. Its back is bare and relaxed. Its cell has 48 Ni and 48 O, and one adsorbate on one side, which is 0.73 per nm².", "search": "The learned potential PET-MAD with D3, the learned potential PET-OMat with D3 and another learned potential proposed poses from 288 starts and 96 further moves. DFT took a few steps in 10 trials, and went on to relax 2. The search was for the whole molecule, and didn't look for its reactions, whose products may lie much lower. Starts were put in contact, so a barrier may lie between the gas and a structure here.", "known_errors": "Against 25 measured energies of small molecules on bare MgO, TiO₂ and ZnO, r²SCAN+rVV10 passed our check. It missed them by 0.12 eV on average (20% of their mean), always binding too strongly, and changes between like cases by 0.08 eV (23%). The other methods' errors in the energies were 9% in rev-vdW-DF2, 17% in RPBE-D3, 24% in HSE06-D3 and 19% in ωB97M-V. None of those adsorbates had Cl or Hf, so this case counts as unchecked. In 76 adsorptions of molecules on silicon and, less often, its oxide and nitride, mostly weak ones, the mean differences from our values corrected to CCSD(T) were 8% (0.05 eV) for r²SCAN+rVV10, 10% for rev-vdW-DF2, 12% for ωB97M-V, 15% for RPBE-D3 and 17% for HSE06-D3. In 70 random cases, two searches that were at least as thorough as this one differed by over 0.05 eV in five (by up to 1.2 eV, or about 50%), and in a sixth only one of them found a minimum with the molecule whole. So a lower structure is missed in a few per cent or more. In 25 cases, 1.3 to 2 times the area moved the energy by 0.02 eV on average (1%), and 0.19 at most. In 27 cases on nine crystalline faces, a slab half as thick again moved it by 0.01 eV on average (1%) and 0.08 at most, but on rutile TiO₂(110) the thickness moved it by up to 0.3 eV (12%).", "notes": ["No Hubbard U is applied to Ni."], "adsorption_energy_eV": {"r²SCAN+rVV10": -2.96, "rev-vdW-DF2": -2.65, "RPBE-D3": -2.3, "HSE06-D3": -2.94}, "agreement": "The 4 functionals agree on the sign. They span 0.66 eV, or 22% of r²SCAN+rVV10's value.", "log10_of_the_desorption_rate_per_s": {"about": "Only an estimate, which takes the binding energy for the barrier. Its prefactor of 1e16 per second is assumed, and could be off by two or three powers of ten. Each 0.1 eV of error in the energy is about another, and r²SCAN+rVV10 mostly binds too strongly, so the true rate is probably higher, and may lie outside the range. A reaction may come first.", "150 °C": {"r²SCAN+rVV10": -19, "range_over_the_functionals": [-19, -11]}, "300 °C": {"r²SCAN+rVV10": -10, "range_over_the_functionals": [-10, -4]}}, "in_r²SCAN+rVV10": {"geometry": {"about": "A bond here is a distance within 0.4 Å of the sum of two covalent radii, or 0.3 Å with H.", "binding": "Its Hf is bonded to 1 O of the surface; 4 of its Cl are each bonded to 1 Ni of the surface.", "bonds_to_the_surface": {"adsorbate Hf (which had bonds to 4 Cl) to surface O (which had bonds to 5 Ni)": {"ang": [1.92], "bond_index_ICOBI": [1.09]}, "adsorbate Cl (which had bonds to 1 Hf) to surface Ni (which had bonds to 5 O)": {"ang": [2.48, 2.48, 2.49, 2.49], "bond_index_ICOBI": [0.19, 0.18, 0.18, 0.18]}}, "height_of_its_lowest_Hf_over_the_outermost_Ni_and_O_ang": 2.15, "its_most_changed_bonds_free_and_adsorbed_ang": {"Hf–Cl": [[2.3, 2.429], [2.3, 2.429], [2.3, 2.428], [2.3, 2.427]]}, "largest_move_in_the_slab_but_for_H_ang": {"O": 0.23}, "shortest_distance_to_its_periodic_images_ang": 8.35}, "parts_of_the_energy_eV": {"straining_the_slab": 0.79, "straining_the_adsorbate": 2.59, "joining_the_two_in_those_shapes": -6.34}, "rVV10's_term_within_the_whole_eV": -0.7, "bader_charges_e": {"net_on_the_adsorbate's_atoms": -0.11, "at_its_closest_bonds_before_and_after": {"adsorbate Hf (which had bonds to 4 Cl)": [2.39, 2.45], "surface O (which had bonds to 5 Ni)": [-1.25, -1.26], "adsorbate Cl (which had bonds to 1 Hf)": [-0.6, -0.64], "surface Ni (which had bonds to 5 O)": [1.25, 1.23]}}, "dipole_of_the_free_adsorbate_debye": 0.01, "shift_of_the_vacuum_level_on_adsorption_eV": 0.47, "moments_muB": {"free_adsorbate": 0.0, "clean_slab": 0.0, "slab_with_the_adsorbate": 0.0, "of_which_on_the_adsorbate_by_hirshfeld": 0.01, "sum_of_the_slab's_atoms'_sizes_clean_and_covered": [77.9, 77.9]}, "vibrations": {"about": "Harmonic and unscaled. The slab is fixed but for atoms bonded to the adsorbate (unless 6.5 or more times as heavy as their partner), so some modes are partly the slab's. The zero-point change is with all of it fixed. The adsorbed list has only modes with over 12% of their kinetic energy on the adsorbate, so it may lack the Hf–O stretching against the surface, in which mostly the slab's lighter atom moves. Modes against the surface are rough, and those under 100 cm⁻¹ aren't listed.", "free_per_cm": [398, 396, 396, 383, 103, 103, 103, 103, 103], "adsorbed_per_cm": [332, 322, 322, 315, 315, 290, 189, 166, 163, 138, 138, 124, 117, 117], "change_of_zero_point_energy_on_adsorption_eV": 0.03}, "structure": {"about": "In Å, from the slab's nearest atom, with z along the outward normal.", "cell_ang": [[11.737, 0.0, 0.0], [0.0, 11.737, 0.0], [0.0, 0.0, 25.0]], "adsorbate": ["Hf 0.00 0.00 1.92", "Cl -1.70 -1.69 2.33", "Cl 1.69 -1.69 2.33", "Cl 1.69 1.69 2.33", "Cl -1.70 1.69 2.33"], "nearest_atoms_of_the_slab": ["O 0.00 0.00 0.00", "Ni 1.57 1.56 -0.15", "Ni 1.57 -1.56 -0.15", "Ni -1.57 -1.56 -0.15", "Ni -1.57 1.56 -0.15", "O 2.97 2.98 -0.28", "O 2.97 -2.98 -0.28", "O -2.98 -2.98 -0.28", "O -2.98 2.98 -0.28", "O 0.00 -2.95 -0.25", "O 2.95 0.00 -0.25", "O 0.00 2.95 -0.25", "O -2.96 0.00 -0.26", "Ni 4.41 1.47 -0.24", "Ni 4.41 -1.47 -0.24", "Ni -1.48 -4.42 -0.24", "Ni 1.46 4.42 -0.25", "Ni -4.42 -1.47 -0.24", "Ni 1.46 -4.42 -0.24", "Ni -1.48 4.42 -0.24", "Ni -4.42 1.47 -0.25"]}}, "orbital_levels_from_the_vacuum_eV": {"about": "A thin slab's edges differ from a thick crystal's, and may be those of either face. An empty level within 1.2 eV of the vacuum is left out.", "r²SCAN+rVV10": {"clean_slab_over_the_whole_zone": {"highest_filled": -4.78, "lowest_empty": -2.9}, "free_adsorbate": {"highest_filled": -8.66, "lowest_empty": -2.77}, "with_the_adsorbate_on_the_mesh": {"highest_filled": -5.21, "lowest_empty": -3.42, "shares_of_those_on_the_adsorbate": [0.0, 0.0]}}, "HSE06": {"clean_slab_over_the_whole_zone": {"highest_filled": -5.59, "lowest_empty": -2.0}, "free_adsorbate": {"highest_filled": -9.29, "lowest_empty": -2.47}, "with_the_adsorbate_on_the_mesh": {"highest_filled": -6.11, "lowest_empty": -2.45, "shares_of_those_on_the_adsorbate": [0.0, 0.06]}}}, "runs_below": "They are those on the slab with its adsorbate, and any that ran out of memory. The references' had like inputs, and are left out with their warnings. The first steps were stopped after six on purpose, which the DFT code can call a failure.", "run_times": ["relaxations with a learned potential, and not DFT (101 atoms): 31 s on one shared H100.", "search for poses with the learned potential PET-MAD-S 1.6.0 and D3 (101 atoms): 1,053 s on 16 vCPUs (AMD EPYC).", "search for poses with the learned potential PET-OMat-S 1.0.0 and D3 (101 atoms): 591 s on 16 vCPUs (AMD EPYC).", "r²SCAN+rVV10 first steps from several poses in the DFT code, 3 runs (101 atoms): 532 to 850 s each on 8 vCPUs (AMD EPYC).", "r²SCAN+rVV10 relaxation (101 atoms): 214 s on 8 vCPUs (AMD EPYC).", "r²SCAN+rVV10 forces at displaced structures, for vibrations, in the DFT code (101 atoms): 5,179 s on 8 vCPUs (AMD EPYC).", "r²SCAN+rVV10 single point (101 atoms): 631 s on 8 vCPUs (AMD EPYC).", "rev-vdW-DF2 and RPBE single points (101 atoms): 462 s on 8 vCPUs (AMD EPYC).", "HSE06 single point (101 atoms): 31 s on one H200."]}